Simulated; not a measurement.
{"formula": "NiAu2(NH3)2(CN)4", "space_group": "C2/c", "property": "Bader charges", "method": {"name": "r²SCAN+rVV10, with Bader's analysis of the density", "program": "our DFT code", "known_error": "In our tests on over 100 crystals, our DFT code's and VASP's mean charges of an element differed by 0.01 e in the median, and by about 0.3 e at most, in perchlorates, where our DFT code's match a calculation with all the electrons."}, "notes": ["Sites are numbered by element in the order of the structure's list, and are given only where an element's atoms differ by 0.05 e or more.", "A Bader charge is not an oxidation state: in a salt it's usually smaller, and in an alloy it also counts how the atoms share the space.", "Our own script averages the atoms' charges, and gives any maximum of the density on a bond between two like atoms of a non-metal or metalloid to those atoms.", "The values leave out spin–orbit coupling.", "The remaining notes are on the crystal's structure and ground state.", "Without a U, the gap in r²SCAN+rVV10 of a compound with moments on an open d shell can be several times too narrow.", "With spin–orbit coupling a gap in r²SCAN+rVV10 is usually too narrow, so it needn't be nearer the real one than the gap without.", "r²SCAN+rVV10 can choose the wrong magnetic order, or give one to a crystal that really has none."], "caution": "The crystal's structure or ground state is in some doubt; see the notes after the results.", "values": {"mean_charges_e": {"Ni": 1.33, "Au": 0.32, "C": 0.89, "N": -1.34, "H": 0.41}, "charges_of_unlike_sites_e": {"N1": -1.43, "N2": -1.45, "N3": -1.13}, "mean_basin_volumes_Å3": {"Ni": 8.7, "Au": 27.6, "C": 11.6, "N": 17.5, "H": 4.2}}, "structure": {"cell": {"a": 17.546, "b": 10.155, "c": 6.017, "beta": 109.64}, "sites": [["Ni", "4c", 0.25, 0.25, 0], ["Au", "4a", 0, 0, 0], ["Au", "4e", 0, 0.289, 0.25], ["C", "8f", 0.0995, 0.2934, 0.5281], ["C", "8f", 0.1085, 0.0756, 0.0521], ["N", "8f", 0.1587, 0.2931, 0.6901], ["N", "8f", 0.1706, 0.1228, 0.0714], ["N", "8f", 0.2081, 0.3931, 0.1793], ["H", "8f", 0.1519, 0.4256, 0.0838], ["H", "8f", 0.2038, 0.353, 0.3294], ["H", "8f", 0.2447, 0.4733, 0.2281]], "relaxed_in": "r²SCAN+rVV10", "starting_structure": "a measured one from the Crystallography Open Database"}, "ground_state": {"method": "r²SCAN+rVV10", "program": "our DFT code", "energy_above_hull_meV_per_atom": 177, "magnetic_order": "antiferromagnetic", "kind_of_order_is_decided_in_this_method": false}, "notes_on_the_results": {"notes": ["The basins leave out 5% of the cell, where the density is under 0.001 electrons per bohr³.", "The remaining notes are on the crystal's structure and ground state.", "Its volume ends 5% smaller than in the measured structure from which it began.", "The magnetic order is undecided, since the lowest states are too close to rank with confidence.", "The gap depends on the order: in r²SCAN+rVV10 and on the same k-points, another state, with a net moment of 2.0 μB per formula unit, has a gap that is 0.06 eV narrower."]}, "run_times": {"this_property": ["Our DFT code, r²SCAN+rVV10 single point with Bader charges (38 atoms, 75 k-points, spin-polarised): 1.9 min on 16 vCPUs (AMD EPYC)."]}}